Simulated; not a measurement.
{"formula": "TeO3", "space_group": "Pnma", "property": "quasiparticle band gap", "method": {"name": "G₀W₀ from r²SCAN, without phonons or spin–orbit coupling, but for the values that name the coupling", "program": "dft", "known_error": "In our tests on 25 oxides such as SnO₂, CaO and LaAlO₃, G₀W₀ from r²SCAN missed 12 measured band gaps by 0.4 eV on average, either way, and lay 0.3 above 13 edges of absorption."}, "notes": ["For the gap with spin–orbit coupling, each band edge is moved as the coupling moves it in r²SCAN.", "Excitons absorb light below this gap: by some tens of meV in a covalent semiconductor, by up to several tenths of an eV in an oxide, and by 1 to 4 eV where molecular ions or separate groups, such as NO₂⁻ or VO₄³⁻, hold them.", "The DFT code gives the quasiparticle levels, and our own scripts extrapolate them in plane waves and k-points and interpolate them onto a denser mesh of k-points.", "Coordinates of k are in the reciprocal axes of the conventional cell."], "caution": "Some of these results are doubtful; see the notes after them.", "values": {"band_gap_eV": 3.31, "gap_type": "indirect, but nearly direct", "valence_top_at": "near k = (0, 0.33, 0)", "conduction_bottom_at": "Γ", "least_direct_gap_eV": 3.34, "least_direct_gap_at": "Γ", "numerical_error_eV": 0.06, "quasiparticle_weight_at_valence_top": 0.75, "quasiparticle_weight_at_conduction_bottom": 0.79, "gap_between_the_same_states_in_r²SCAN_eV": 1.9, "gap_between_the_same_states_with_bare_exchange_eV": 10.2, "band_gap_with_spin_orbit_eV": 3.32, "least_direct_gap_with_spin_orbit_eV": 3.35}, "measured": ["Measured on TeO3 (VF3-type rhombohedral (phase I, beta-TeO3), R-3c): band gap 3.25 eV (powder)."], "structure": {"cell": {"a": 5.201, "b": 7.252, "c": 5.006}, "sites": [["Te", "4a", 0, 0, 0], ["O", "4c", 0.0255, 0.25, 0.1231], ["O", "8d", 0.1907, 0.0608, 0.6848]], "relaxed_in": "r²SCAN", "starting_structure": "a calculated one from the Materials Project"}, "ground_state": {"method": "r²SCAN", "program": "dft", "energy_above_hull_meV_per_atom": 17, "band_gap_eV": 1.9, "band_gap_with_spin_orbit_eV": 1.9, "magnetic_order": "none"}, "notes_on_the_results": {"notes": ["At their nearest, the two edges' k-points lie 0.29 Å⁻¹ apart.", "Other k-points, in another valley or along a flat band, lie so near an edge in energy that whether the gap is direct is too close to tell. Taken at face value, the valence band is 0.03 eV lower at Γ than at a point near k = (0, 0.33, 0).", "On 32 k-points, with the screening and the empty bands cut off at 100 eV, G₀W₀'s gap is an unconverged 3.23 eV. Extrapolating the mesh, from 16 and 32 points, changes that by −0.01 eV. Extrapolating the basis, by runs with harder PAW files and cutoffs of up to 260 eV on a coarser mesh, and by a remainder that is fitted to higher cutoffs in small cells, changes it by +0.09 eV. An edge lies between the mesh's points, where the correction is interpolated. The numerical error is about ±0.06 eV, mostly from the basis.", "Spin–orbit coupling changes r²SCAN's gap by under 0.02 eV.", "The remaining notes are on the crystal's structure and ground state.", "The crystal lies 17 meV per atom above another structure of this formula, a measured one (COD 7035629) in space group R-3c."]}, "run_times": {"this_property": ["G₀W₀@r²SCAN quasiparticle energies with their ground state, 5 runs (16 atoms): from 16 s (4 k-points, 497 bands, 100 eV screening cutoff) to 62 s (32 k-points, 497 bands, 100 eV screening cutoff) on 4 vCPUs (Intel Xeon), summing to 3.4 min.", "G₀W₀@r²SCAN quasiparticle energies with their ground state (16 atoms, 4 k-points, 1,865 bands, 260 eV screening cutoff): 38 s on 16 vCPUs (Intel Xeon).", "r²SCAN single point with band energies, 2 runs (16 atoms, 72 k-points): 10 s (bands at 1 k-point) and 12 s (bands at 7 k-points) on 4 vCPUs.", "r²SCAN+SOC single point with band energies (16 atoms, 72 k-points, with a search for the band edges over many further k-points): 13 s on 16 vCPUs (Intel Xeon).", "Together these used 29 vCPU-minutes."]}}